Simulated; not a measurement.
{"material": "amorphous Hf₇₀Ba₃₀ oxide", "nominal_atomic_percent": {"Ba": 11.11, "Hf": 25.93, "O": 62.96}, "how_its_cells_were_made": "The learned potential PET-MAD-S 1.6 cooled 6 melts of about 100 atoms (starting temperature 4400 to 4500 K) at 96 to 99 K/ps, with its pressure corrected to DFT's, to 45% of their starting temperature, and then to 300 K in a few ps. VASP, in r²SCAN+rVV10 without spin, then relaxed each glass's atoms and volume at 0 K. Springs kept the hot anions from pairing. So fast a quench leaves more disorder than a real glass has, and the composition may really crystallise or unmix.", "cells": 6, "density": {"method": "The volume that VASP's r²SCAN+rVV10 gave after the learned potential's quench.", "known_error": "It was 4% from the measured density (root mean square) in 45 oxide glasses and dense films.", "g_per_cm3": 7.84}, "thermal_conductivity": {"method": "Calculated by the harmonic theory of Allen and Feldman, in r²SCAN+rVV10 without spin, by our plane-wave PAW DFT code. That relaxed each cell's atoms again at its volume, to 0.003 eV/Å, and found its force constants by perturbation theory, at 500 eV and Γ. They were interpolated to 4×4×4 wavevectors, with the long-ranged forces of the Born charges. A mode's diffusivity sums its couplings to the others by the heat flux, and we gave that sum's delta function a Gaussian's standard deviation of 0.91 to 0.97 meV, which is four spacings of the lower half of the modes. The modes have Bose–Einstein statistics, and the structure is frozen at every temperature. Anharmonicity, the long free paths of sound waves, any electrons' heat and a film's interfaces are left out.", "known_error": "It usually reads low, and it failed its check on films. For about 55 bulk oxide glasses at room temperature, it gave a median 0.8 of the measured value, and 0.65 to 1.1 for eight in ten. About a quarter of those were measured as diffusivities, which we multiplied by our own heat capacities. For 19 oxide and nitride films the median was 0.8 too, but that range was 0.5 to 1.6, and it predicted the changes between one laboratory's films no better than assuming none. In–Zn and In–Ga–Zn oxides read 0.45 to 0.75, and no oxide of Hf or Zr could be checked. Other temperatures are nearly unchecked, and the cold values can be much lower still, as Si₃N₄'s was at 100 K.", "numerical_tests": "In tests on three to fourteen oxide cells each, other k-points, a higher cutoff or HSE06 moved the value at 300 K by under 2%. Twice the atoms moved Al₂O₃'s by 2%, and SiO₂'s by −1 ± 8%. VASP's force constants, with our own sum, agreed within 3% in two cells.", "at_300_k_w_per_m_k": 0.616, "its_standard_error_over_the_cells": 0.01, "by_cell_at_300_k_w_per_m_k": {"1": 0.598, "2": 0.608, "3": 0.597, "4": 0.602, "5": 0.633, "6": 0.66}, "thermal_diffusivity_at_300_k_mm2_per_s": 0.285, "by_temperature_w_per_m_k": {"100 K": 0.338, "150 K": 0.443, "200 K": 0.521, "250 K": 0.577, "300 K": 0.616, "400 K": 0.665, "500 K": 0.692, "600 K": 0.707}}, "minimum_thermal_conductivity": {"method": "Cahill and Pohl's formula, for comparison, with the speeds of sound from Voigt's averages of VASP's r²SCAN+rVV10 elastic constants. For those a learned potential proposed how the ions follow a strain.", "known_error": "For about 75 oxides and nitrides, the value at 300 K was a median 1.0 times the measured one, and 0.7 to 1.6 for eight in ten. Such cells' Young's moduli average about a fifth under the measured ones, so the speeds are probably a tenth low.", "longitudinal_and_transverse_speeds_km_per_s": [4.08, 2.1], "at_300_k_w_per_m_k": 0.7, "at_high_temperature_w_per_m_k": 0.75}, "thermodynamics": {"method": "Our harmonic sums over the same r²SCAN+rVV10 modes of our DFT code, at constant volume.", "known_error": "They weren't checked against measurements. They leave out anharmonicity, expansion, the glass transition and the configurational entropy.", "heat_capacity_j_per_g_k": {"100 K": 0.133, "150 K": 0.186, "200 K": 0.226, "250 K": 0.255, "300 K": 0.276, "400 K": 0.302, "500 K": 0.317, "600 K": 0.326}, "vibrational_entropy_at_300_k_j_per_k_and_mole_of_atoms": 23.7, "zero_point_energy_mev_per_atom": 60.4}, "vibrations": {"method": "Our sums over the same harmonic r²SCAN+rVV10 modes and Allen–Feldman diffusivities of our DFT code, with the cells pooled. A participation ratio is 1 where all atoms share a mode's energy equally.", "known_error": "They weren't checked against measurements. In four cells of various glasses, VASP's wavenumbers agreed within about 5 cm⁻¹ (root mean square). So small a cell describes the lowest band poorly, and overstates a localised mode's participation ratio.", "columns": ["per cent of the modes", "their mean diffusivity in mm²/s", "per cent of the conductivity at 300 K", "their mean participation ratio at Γ", "per cent of the infrared intensity at Γ, by the Born charges of every cell"], "by_wavenumber_per_cm": {"0 to 50": [3.7, 0.568, 9.3, 0.17, 0.3], "50 to 100": [12.2, 0.374, 20.1, 0.23, 1.4], "100 to 150": [11.9, 0.309, 15.8, 0.28, 2.5], "150 to 200": [9.0, 0.23, 8.7, 0.32, 3.2], "200 to 250": [7.9, 0.191, 6.1, 0.31, 4.6], "250 to 300": [6.7, 0.236, 6.1, 0.29, 11.3], "300 to 350": [6.3, 0.264, 6.1, 0.29, 15.9], "350 to 400": [6.1, 0.277, 5.8, 0.29, 13.0], "400 to 450": [6.4, 0.284, 5.7, 0.28, 11.7], "450 to 500": [6.1, 0.257, 4.6, 0.25, 10.8], "500 to 550": [6.1, 0.255, 4.2, 0.24, 8.3], "550 to 600": [5.3, 0.25, 3.2, 0.24, 7.9], "600 to 650": [3.3, 0.245, 1.8, 0.22, 3.3], "650 to 700": [3.0, 0.222, 1.3, 0.23, 2.2], "700 to 750": [3.2, 0.168, 0.9, 0.17, 1.9], "750 to 800": [2.1, 0.079, 0.3, 0.09, 1.1], "800 to 850": [0.5, 0.036, 0.0, 0.05, 0.4], "850 to 900": [0.1, 0.061, 0.0, 0.03, 0.2]}}, "dielectric_response": {"method": "Perturbation theory in r²SCAN+rVV10 by our DFT code, on a shifted 2×2×2 mesh, with the ions' part from the harmonic modes at Γ. One soft mode can dominate that part in a cell, so these are medians over every cell.", "known_error": "These weren't themselves checked against measurements. In 356 oxide cells both constants were a median 2% above those of a method in VASP, whose static constant erred by about 25% against measured oxides. That one was 1.6 to 1.8 times too high for five of nine films with much La or Zr, and only 0.4 to 0.6 of the four highest measured constants, those of Nb₂O₅, SrTa₂O₆, LaLuO₃ and a bismuth borate.", "electronic_dielectric_constant": 3.86, "static_dielectric_constant": 17.3, "mean_born_charges_e": {"Ba": 2.81, "Hf": 4.62, "O": -2.39}}, "run_times": ["r²SCAN+rVV10 relaxation, perturbation theory with a field and Allen–Feldman sums in our DFT code, 6 runs (100 to 102 atoms): 945 to 1,126 s each on 16 vCPUs (AMD EPYC)."]}